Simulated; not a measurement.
{"formula": "Cu2Al", "space_group": "Cmcm", "property": "relaxed structure and formation energy", "method": {"name": "r²SCAN", "program": "dft", "known_error": "On alloys and other crystals with few anions or none in our tests, it missed measured formation enthalpies by 0.05 eV per atom and volumes by 1.5% on average. Its competing phases and elements may have used any of our builds. Put on one zero, their energies agreed within 0.13 meV per atom in nine of ten, but about one magnetic run in fifty ended in another state."}, "notes": ["The hull is built from a list of measured and predicted phases of these elements, in the same method. Most of those were relaxed by a learned potential and then loosely by DFT, which in a few left the potential's cell as it was.", "In our tests the cohesive energies of 22 transition metals missed by 0.4 eV per atom on average, and a compound carries its elements' errors in proportion.", "The states at the Fermi level are averaged over about 0.1 eV.", "A label such as Cu1 counts that element's sites, in the structure's order.", "The formation energy is relative to fcc Cu and fcc Al."], "caution": "Some of these results are doubtful; see the notes after them.", "structure": {"cell": {"a": 2.842, "b": 12.664, "c": 4.12}, "sites": [["Cu", "4c", 0, 0.0661, 0.25], ["Cu", "4c", 0, 0.7313, 0.25], ["Al", "4c", 0, 0.399, 0.25]], "relaxed_in": "r²SCAN", "before_relaxation": {"source": "a calculated one from the Alexandria database", "space_group": "Cmcm", "cell": {"a": 3.525, "b": 11.51, "c": 3.778}, "sites": [["Cu", "4c", 0, 0.0802, 0.25], ["Cu", "4c", 0, 0.7477, 0.25], ["Al", "4c", 0, 0.4093, 0.25]]}}, "values": {"formation_energy_eV_per_atom": -0.217, "energy_above_hull_meV_per_atom": 14, "cohesive_energy_eV_per_atom": 4.01, "band_gap_eV": 0.0, "states_at_fermi_level_per_eV_per_atom": 0.23, "unenhanced_sommerfeld_coefficient_mJ_per_K2_per_mol_of_atoms": 0.55, "density_g_per_cm3": 6.9, "volume_Å3_per_atom": 12.36, "magnetic_order": "none", "dimensions_of_bonding": 3, "is_polar": false, "nearest_neighbours_Å": {"Cu–Cu": 2.53, "Cu–Al": 2.54}, "neighbours": {"Cu1": "6 Cu (2 at 2.53, 2 at 2.66 and 2 at 2.84 Å) and 6 Al (4 at 2.54 and 2 at 2.55 Å) [anticuboctahedron]", "Cu2": "8 Cu (2 at 2.53, 4 at 2.55 and 2 at 2.84 Å) and 4 Al (2 at 2.56 and 2 at 2.64 Å) [anticuboctahedron]", "Al": "10 Cu at 2.54 to 2.64 Å and 2 Al at 2.84 Å [anticuboctahedron]"}, "lowest_mixture_of_other_formulas": [{"formula": "Cu9Al4", "space_group": "P-43m", "share_of_atoms": 0.867, "formation_energy_eV_per_atom": -0.23, "structure_is_from": "the Materials Project"}, {"formula": "CuAl", "space_group": "C2/m", "share_of_atoms": 0.133, "formation_energy_eV_per_atom": -0.238, "structure_is_from": "the Materials Project"}], "energy_above_that_mixture_meV_per_atom": 14}, "measured": ["Measured on Cu2Al (phase not stated): formation enthalpy -0.239 eV/atom (298 K).", "Measured on Cu2Al (phase not stated): formation enthalpy -16.5 kcal/mol (298 K).", "Measured on AlCu2 (γ): formation enthalpy -68.9 kJ/mol, or -0.238 eV/atom."], "notes_on_the_results": {"notes": ["DFT reaches this structure both by itself and after a learned potential has taken the relaxation's first steps. No distortion of lower symmetry was looked for, except any that an order of spins or orbitals brings, so the crystal may be unstable against one.", "The crystal's relaxation moved far from the starting structure.", "Another structure of this formula, one built by analogy with a form of Ag₂Al, in space group Cmcm too but with its atoms arranged differently, lies 6 meV per atom below the crystal. That structure has a formation energy of −0.223 eV per atom and 12.3 Å³ per atom, and is listed with 6 atoms in its primitive cell. On its own mesh of k-points, that structure's gap is zero in r²SCAN.", "No lower state came from starting with parallel spins."]}, "run_times": {"relaxation_and_ground_state": ["The learned potential PET-MAD, first guess at the structure, which DFT may not use (6 atoms): 12 s on 4 vCPUs (AMD EPYC).", "r²SCAN single point, 10 runs (6 atoms): from 8 s (120 k-points, spin-polarised) to 16 s (450 k-points, spin-polarised, light settings) on 4 vCPUs, summing to 1.8 min.", "r²SCAN relaxation, 4 runs (6 atoms): from 9 s (216 k-points, 2 steps) to 30 s (480 k-points, 13 steps) on 4 vCPUs (Intel Xeon), summing to 81 s.", "r²SCAN relaxation, 2 runs (6 atoms): 8 s (1,296 k-points, 6 steps) and 13 s (1,120 k-points, 8 steps) on 16 vCPUs (AMD EPYC).", "r²SCAN single point with band energies (6 atoms, 560 k-points, bands at 491 k-points): 5 s on 16 vCPUs (AMD EPYC).", "Together these used 20 vCPU-minutes."]}}